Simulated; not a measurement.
{"formula": "NbW6Mo3", "space_group": "P2_1/m", "property": "orbital make-up of the electronic states", "method": {"name": "r²SCAN, with Löwdin's projections of the states", "program": "our DFT code", "known_error": "In our tests on 61 crystals, our DFT code and VASP agreed within 0.05 eV on a centre and 1 point on a share nine times in ten, but another choice of orbitals often changes a share by 10 to 60% of itself, and typically moves a centre by 0.1 eV, or by 0.3 for an early metal's d and 0.7 for a metal's p."}, "notes": ["Our DFT code projects the states on free atoms' orbitals, made orthogonal by Löwdin's method, and our own script averages over energy, so counts and shares are approximate.", "A shell's centre is the mean energy of the middle 80% of its filled states, over all its element's atoms, and its marks are the means around their 10% and 90% points. Its count includes its share of the bonds, so a formally empty shell has one too.", "Energies are from the Fermi level, and states are counted down to −17 eV. A shell may have gaps between its marks, so its centre is a mean and needn't be a level. Weight in a distant band can pull a mark far out, and the centre too.", "Densities of states are of both spins, and are converged to about 5%, except beside narrow peaks and in dips. Those at the Fermi level are averaged over about 0.1 eV, so beside a steep edge they take in its tail.", "The rest of the states lies in shells that aren't named, such as most elements' outer s, or in no orbital, as between the atoms. Most metals' empty p shells aren't projected on, so their neighbours' counts and shares take in part of that weight.", "These states are calculated without spin–orbit coupling, which would split W 5d."], "values": {"filled_shells": {"Nb 4d": {"electrons_per_atom": 4.3, "centre_eV": -2.68, "lower_mark_eV": -5.0, "upper_mark_eV": -1.0}, "W 5d": {"electrons_per_atom": 4.9, "centre_eV": -2.95, "lower_mark_eV": -5.0, "upper_mark_eV": -1.2}, "Mo 4d": {"electrons_per_atom": 5.2, "centre_eV": -3.02, "lower_mark_eV": -5.1, "upper_mark_eV": -1.2}}, "states_at_the_fermi_level_per_eV_per_atom": 0.4, "mean_states_per_eV_per_atom_in_ranges_from_the_fermi_level": {"−1.5 to 0 eV": 0.61, "−0.3 to 0 eV": 0.41, "0 to 0.3 eV": 0.44, "0 to 1.5 eV": 0.68}, "shares_at_the_fermi_level_percent": {"W 5d": 47, "Mo 4d": 27, "Nb 4d": 9, "the rest": 17}, "states_at_the_fermi_level_per_eV_per_atom_of_its_element": {"Nb 4d": 0.35, "W 5d": 0.32, "Mo 4d": 0.36}}, "structure": {"cell": {"a": 7.778, "b": 4.487, "c": 9.532, "beta": 105.85}, "sites": [["Nb", "2e", 0.0504, 0.25, 0.3989], ["W", "2e", 0.1537, 0.25, 0.7039], ["W", "2e", 0.3515, 0.25, 0.2978], ["W", "2e", 0.5505, 0.25, 0.9012], ["W", "2e", 0.745, 0.25, 0.4995], ["W", "2e", 0.8494, 0.25, 0.8018], ["W", "2e", 0.9492, 0.25, 0.0975], ["Mo", "2e", 0.2507, 0.25, 0.9995], ["Mo", "2e", 0.4512, 0.25, 0.6007], ["Mo", "2e", 0.6482, 0.25, 0.1991]], "relaxed_in": "r²SCAN", "starting_structure": "a calculated one from the Alexandria database"}, "ground_state": {"method": "r²SCAN", "program": "our DFT code", "energy_above_hull_meV_per_atom": 19, "magnetic_order": "none"}, "notes_on_the_results": {"notes": ["Within 1.5 eV of the Fermi level the density of states, per eV and atom and averaged over about 0.1 eV, is highest (1.30) at the lower end of that range. Within 1.5 eV of the Fermi level it is lowest (0.38) at −0.45 eV."]}, "run_times": {"this_property": ["Our DFT code, r²SCAN single point with density of states (20 atoms, 160 k-points, 945-point k-mesh for the density of states): 1.9 min on 16 vCPUs (Intel Xeon)."]}}